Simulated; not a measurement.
{"formula": "Ca2MgCrN4", "space_group": "Pmn2_1", "property": "piezoelectric response", "method": {"name": "r²SCAN, from the Berry phases and stresses of strained cells, the Born charges and the vibrations at Γ, at 0 K", "program": "dft", "known_error": "In our tests of r²SCAN on three crystals like wurtzite, d₃₃ was 2 to 20% from the measured one, and a soft crystal's coefficients, or those whose electrons' and atoms' parts largely cancel, can be much further off."}, "notes": ["The coefficients are the independent ones of one domain, in Voigt's notation, with x along a and y in the plane of a and b. e is for a held strain, and d for a free crystal. Both change sign in the inverted crystal.", "The remaining notes are on the crystal's structure and ground state.", "The gap in r²SCAN is typically 20 to 30% too narrow, by our tests."], "structure": {"cell": {"a": 6.875, "b": 6.209, "c": 5.384}, "sites": [["Ca", "4b", 0.2487, 0.1888, 0], ["Mg", "2a", 0, 0.3427, 0.4864], ["Cr", "2a", 0, 0.6689, 0.9769], ["N", "2a", 0, 0.4212, 0.1163], ["N", "2a", 0, 0.6287, 0.6652], ["N", "4b", 0.2193, 0.8111, 0.0455]], "relaxed_in": "r²SCAN", "starting_structure": "a calculated one from the Alexandria database"}, "values": {"largest_longitudinal_e_C_per_m2": null, "largest_longitudinal_d_pC_per_N": null, "largest_shear_d_pC_per_N": null, "size_of_hydrostatic_d_pC_per_N": null, "largest_longitudinal_g_mV_m_per_N": null, "largest_thickness_coupling_k2_percent": null, "largest_shear_thickness_coupling_k2_percent": null, "largest_clamped_film_e31f_C_per_m2": null, "largest_harvesting_figure_GPa": null, "e_C_per_m2": null, "d_pC_per_N": null}, "ground_state": {"method": "r²SCAN", "program": "dft", "energy_above_hull_meV_per_atom": 106, "magnetic_order": "none"}, "notes_on_the_results": {"notes": ["No reliable coefficients were found. With the atoms free, the lowest eigenvalue of the elastic constants, which counts a shear's constant twice, is −46.6 GPa, and still −39.1 GPa with the vibrations and strains stiffened by their likely error, so in this method the structure is mechanically unstable. The lowest eigenvalue belongs to the strain ε₆, with x along a and y in the plane of a and b. What the strained cells gave in r²SCAN follows. Those numbers are for a cell that is held in this shape, and don't count as results. Elastic constants, with the atoms free and no field: C₁₁ = 156, C₁₂ = 68.8, C₁₃ = 76.8, C₂₂ = 140, C₂₃ = 113, C₃₃ = 136, C₄₄ = 56.7, C₅₅ = 42.3 and C₆₆ = −23.3 GPa. Piezoelectric stress coefficients, with x along a and y in the plane of a and b: e₁₅ = 0.60, e₂₄ = 0.28, e₃₁ = 0.63, e₃₂ = 1.05 and e₃₃ = −1.22 C/m²."]}, "run_times": {"this_property": ["r²SCAN DFPT Γ-point phonons, permittivity and Born charges with their ground state (16 atoms, 72 k-points, further k-points of its own for the field's response): 51 s on 16 vCPUs (Intel Xeon).", "r²SCAN single point with Berry-phase polarisation (16 atoms, 180 k-points): 29 s on 4 vCPUs (Intel Xeon).", "r²SCAN single point with Berry-phase polarisation, 6 runs (16 atoms, 180 k-points): 6 to 21 s each on 16 vCPUs, summing to 97 s.", "Together these used 41 vCPU-minutes."]}}